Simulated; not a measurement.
{"formula": "Ba2Rh3Sn", "space_group": "R-3m", "property": "plasma frequency and Fermi velocity", "method": {"name": "r²SCAN", "program": "The DFT code and BoltzTraP2 26.3.1", "known_error": "In our tests on 28 metals, its plasma frequencies missed the measured ones by 13% in the median and were mostly too high, most of all in the magnets Fe and FeSn, at 1.7 and 2.6 times the measured."}, "notes": ["BoltzTraP2 interpolated the bands from 189 irreducible k-points. The sums over the Fermi surface are at 300 K, without spin–orbit coupling. The plasma frequency is Drude's, unscreened. All electrons are taken to have one mean free path λ, which isn't calculated. Correlations that make electrons heavier are left out."], "structure": {"cell": {"a": 6.008, "c": 12.711}, "sites": [["Ba", "6c", 0, 0, 0.3688], ["Rh", "9d", 0.5, 0, 0.5], ["Sn", "3a", 0, 0, 0]], "relaxed_in": "r²SCAN", "starting_structure": "a calculated one from the Alexandria database"}, "values": {"plasma_frequency_eV": 3.62, "rms_fermi_velocity_1e5_m_per_s": 4.62, "resistivity_times_mean_free_path_1e-16_ohm_m2": 19.3, "lowest_plasma_frequency_eV": 3.47, "highest_plasma_frequency_eV": 3.92, "resistivity_times_mean_free_path_along_best_axis_1e-16_ohm_m2": 17.4, "resistivity_times_mean_free_path_along_worst_axis_1e-16_ohm_m2": 20.4}, "ground_state": {"method": "r²SCAN", "program": "dft", "energy_above_hull_meV_per_atom": 14, "magnetic_order": "none"}, "notes_on_the_results": {"notes": ["The plasma frequency is 3.47 eV in the ab plane and 3.92 along c, with a root mean square of 3.62. On their own k-mesh, these sums have 0.52 states per eV and atom at the Fermi level.", "The resistivity times λ is 20.4 × 10⁻¹⁶ Ω m² in the ab plane and 17.4 along c, with a harmonic mean of 19.3."]}, "run_times": {"this_property": ["r²SCAN single point with band energies, 2 runs (6 atoms, 7×7×7 k-mesh): 15 s (bands at 77 k-points) and 23 s (bands at 189 k-points) on 4 vCPUs (AMD EPYC).", "r²SCAN single point with band energies (6 atoms, 7×7×7 k-mesh, bands at 320 k-points): 12 s on 16 vCPUs (AMD EPYC).", "BoltzTraP2, band interpolation and Boltzmann transport, 2 runs (6 atoms, 4 bands): 4 s (77 irreducible k-points) and 4 s (189 irreducible k-points) on 4 vCPUs (Intel Xeon).", "Together these used 6.3 vCPU-minutes."]}}